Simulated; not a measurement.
{"formula": "Ce2Br3Cl2", "space_group": "C2/m", "property": "a calculation that gave no result", "of": {"calculation": "magnetocrystalline anisotropy", "settings": {"functional": "r2SCAN", "self-consistent": false}}, "method": {"name": "magnetocrystalline anisotropy, for the crystal as relaxed in r²SCAN+U (U = 1 eV on Ce)", "program": "dft"}, "notes": ["The remaining notes are on the crystal's structure and ground state.", "In our tests on UO₂, CeO₂ and CeF₃, the gap in r²SCAN+U was about 1 to 3 eV too narrow (against the measured gaps in Chen and Kaltsoyannis, J. Phys. Chem. C 126, 11426, 2022; Lukens et al., Chemical Science, 2023; and Itoh et al., Journal of Luminescence, 2009).", "r²SCAN+U can choose the wrong magnetic order, or give one to a crystal that really has none."], "caution": "The crystal's structure or ground state is in some doubt; see the notes after the results.", "structure": {"cell": {"a": 12.964, "b": 4.267, "c": 8.137, "beta": 107.89}, "sites": [["Ce", "4i", 0.3225, 0, 0.7927], ["Br", "2a", 0, 0, 0], ["Br", "4i", 0.1293, 0, 0.4495], ["Cl", "4i", 0.3197, 0, 0.1649]], "relaxed_in": "r²SCAN+U (U = 1 eV on Ce)", "starting_structure": "a calculated one from the Alexandria database"}, "ground_state": {"method": "r²SCAN+U", "program": "dft", "energy_above_hull_meV_per_atom": 8, "magnetic_order": "antiferromagnetic"}, "notes_on_the_results": {"notes": ["The anisotropy is not settled, since r²SCAN loses the gap that the crystal has in its ground state; and since the spins' response to spin–orbit coupling could not be solved in second variation. The finest k-mesh has 96 points, with a smearing of 0.1 eV.", "The remaining notes are on the crystal's structure and ground state.", "Against the structure on which the magnetic orders were first compared, the lowest one's relaxation strains the crystal by up to 1.3%."]}, "run_times": {"this_calculation": ["r²SCAN single point with force-theorem magnetic anisotropy, stopped by an error (14 atoms, 96 k-points, spin-polarised): 39 min on 16 vCPUs (Intel Xeon).", "r²SCAN single point (14 atoms, 96 k-points, spin-polarised): 1.7 min on 16 vCPUs (Intel Xeon).", "pymatgen, Ewald sums of magnetic dipoles: 1 s on 4 vCPUs (AMD EPYC).", "Together these used 11 vCPU-hours."]}}